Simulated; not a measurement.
{"formula": "Pt6Si5", "space_group": "P2_1/m", "property": "surface energy and work function", "of": {"face": "(1 0 0)", "termination": "Pt, with Si at 0.22 Å and Pt at 0.81 Å beneath it as cut"}, "method": {"name": "r²SCAN on a slab", "program": "dft", "known_error": "In our r²SCAN tests, work functions were 0.2 eV too low on average and up to 0.7 (37 faces of 16 crystals), and five elements' mean surface energies within 21% of measurement; compounds' are untested."}, "notes": ["The surface stress is rough: in our test on one face of a metal, it went from 0.8 to 1.9 N/m with the mesh and the thickness.", "The slab is bare and stoichiometric. A learned potential (PET-OMat) chose its cut and starting positions, from which r²SCAN relaxed it. A reconstruction may have been missed, and no other thickness was tried.", "The values leave out spin–orbit coupling."], "structure": {"cell": {"a": 6.187, "b": 3.522, "c": 15.468, "beta": 93.44}, "sites": [["Pt", "2e", 0.0078, 0.25, 0.2816], ["Pt", "2e", 0.1978, 0.25, 0.9987], ["Pt", "2e", 0.2805, 0.25, 0.8218], ["Pt", "2e", 0.3409, 0.25, 0.1737], ["Pt", "2e", 0.5285, 0.25, 0.577], ["Pt", "2e", 0.8517, 0.25, 0.4479], ["Si", "2e", 0.2221, 0.25, 0.4265], ["Si", "2e", 0.2314, 0.25, 0.6649], ["Si", "2e", 0.5648, 0.25, 0.9356], ["Si", "2e", 0.6845, 0.25, 0.7206], ["Si", "2e", 0.9458, 0.25, 0.1198]], "relaxed_in": "r²SCAN", "starting_structure": "a calculated one from the Materials Project", "slab": {"atoms": 88, "thickness_A": 12.4, "surface_cell": {"a": 7.04, "b": 15.47, "gamma": 90.0}}}, "values": {"surface_energy_J_per_m2": 1.52, "work_function_eV": 4.6, "tensile_surface_stress_averaged_over_directions_N_per_m": 0.8, "outer_atoms_move_out_from_slab_middle_A": {"Pt": -0.06}}, "ground_state": {"method": "r²SCAN", "program": "dft", "energy_above_hull_meV_per_atom": 0, "magnetic_order": "none"}, "notes_on_the_results": {"notes": ["Relaxing doubles the face's cell.", "The cut breaks 18.4 Pt–Pt (2.93 to 2.97 Å) and 14.7 Pt–Si (2.35 to 2.91 Å) bonds per nm², besides 3.7 Pt–Si (3.03 Å) contacts, for the two new faces together."]}, "run_times": {"this_property": ["The learned potential PET-OMat, first guess at the structure, which DFT may not use (22 atoms): 7 s on 4 vCPUs (AMD EPYC).", "The learned potential PET-OMat, screening and relaxations of candidate slabs, 4 runs: from 48 s (at most 112 atoms, 1 face) to 4.3 min (at most 112 atoms, 14 faces) on 16 vCPUs (AMD EPYC), summing to 8.9 min.", "r²SCAN relaxation in a fixed cell, 3 runs (cell with vacuum): from 17 s (22 atoms, 66 k-points, 5 steps) to 2.5 min (88 atoms, 18 k-points, 7 steps) on 16 vCPUs (AMD EPYC), summing to 3.6 min.", "r²SCAN single point, 6 runs: from 18 s (22 atoms, 144 k-points, cell with vacuum) to 1.9 min (88 atoms, 32 k-points, cell with vacuum) on 16 vCPUs (AMD EPYC), summing to 5.8 min.", "Together these used 4.9 vCPU-hours.", "These runs were for 3 cuts of its faces together."]}}